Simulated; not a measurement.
{"property": "capture of carriers at a defect's level", "host": "4H-SiC", "formula": "SiC", "space_group": "P6_3mc", "defect": "C on a site of Si next to an interstitial N", "symbol": "C_Si–N_i", "level": "(0/-1)", "lies_on": "the hexagonal site of Si", "method": "Every value is calculated by DFT, and not measured, in our plane-wave PAW DFT code. Each is under its method's name: the screened hybrid HSE06; DD-r²SCAN, which is r²SCAN with a share of 1/ε∞ = 0.151 of unscreened exact exchange; the middle-range hybrid HISS; or plain r²SCAN, whose gap is too narrow. The cell has 160 sites, on r²SCAN's lattice, with a shifted 2×2×2 k-mesh and smooth cutoffs centred on 480 eV (HSE06 and HISS) and 510 eV (DD-r²SCAN and r²SCAN). Each charge's start came from a search of many sites, shapes and spins in r²SCAN and HSE06, on an earlier build. HSE06 relaxed those starts. To find two states that a downhill path joins, one charge's structure is then given the other charge and relaxed. Each method relaxed both states at those spins, and followed each along the line through the minima, with closed shells kept unpolarised. Lower electronic states were searched for at both minima's structures, and not at the other points. The points take a looser SCF tolerance than the default, which moved a test's energy by under 0.2 meV. Where the carrier leaves its orbital on the defect, the difference of the two curves is extended as a straight line. Levels have Kumagai and Oba's correction (Phys. Rev. B 89, 195205), and count from that method's own band edges. The ions beyond the cell are added, as a second vibration that a point charge displaces, to the relaxation energies, Huang–Rhys factors, light, barriers and cross-sections. Cross-sections follow Alkauskas, Yan and Van de Walle (Phys. Rev. B 90, 075202), on each method's anharmonic curves. All take HSE06's electron–phonon coupling with the bands within 26 meV of the edge, uncorrected for the cell's charge, and a point charge's Sommerfeld factor at HSE06's harmonic mean mass. That analysis is by our own code. There is no spin–orbit coupling, dispersion term, vibrational entropy or narrowing of the gap by vibrations.", "lab_check": {"result": "This kind missed most of the marks that were set before it was compared with measurements. Only its levels passed. The figures are HSE06's, mostly for Si, Ge and GaN, and no gate oxide or silicon nitride was checked.", "levels": "Passed in HSE06 and DD-r²SCAN, and missed in the other two. 55 of 57 were found, and missed by 0.13 eV on average (10% of the gap), and by up to 0.67. DD-r²SCAN's missed by 0.13, HISS's by 0.18 and r²SCAN's by 0.28. Differences within a host missed by 0.14 eV, which is 90% of their mean size, though those over 0.2 eV had the right sign in 93% of pairs. The only three in oxides (Ga₂O₃ and ZnO) were all about 0.4 eV too shallow (34 to 71% of their depth). HSE06's gaps of GaN and AlN are 8% too narrow, and the other hybrids' 5 to 16% too wide. Oxides' gaps may be further off.", "relaxation_energies": "Missed. 20 were too large by 0.17 eV on average (53% of the measured mean), as an offset and not a factor, and the other hybrids' were larger still. In GaN about 0.07 eV of that comes from how the measured ones are defined. Changes within a host were good to 28%, and those over 0.1 eV had the right sign in 96% of pairs. Ten phonon energies were 37% too low, largely as they leave out the ions beyond the cell.", "light": "Missed. All 16 energies were too low, by 0.45 eV on average (17%; DD-r²SCAN's missed by 12% and HISS's by 11%) and by up to 1.3 in ZnO, though changes over 0.2 eV within a host all had the right sign. Ten widths in GaN were within 11% on average, but their order was unreliable.", "cross_sections": "Missed badly. 30 of 44 got a value. The 16 that release under three times their relaxation energy were off by a median factor of 10, and by up to 10⁵. The other 14 were off by a median factor of about 6,000, and by up to 10¹⁰ or more, nearly all too low, as were all 7 at attractive centres.", "barriers": "Missed. The cross-sections' own had a value for only 11, which missed by 0.02 eV on average, or as much as their size. Of the 16 classical barriers on the curves, 8 were under 0.1 eV, and the rest were 0.12 to 2.3 eV. So a high barrier or a small cross-section here doesn't show that the real capture is slow."}, "known_error": "A random sample, of 69 levels of 25 defects, was repeated in HSE06 in a cell about twice as large, at one k-point. In gaps over 2 eV the levels moved by 0.3% of the gap on average, the relaxation energies by 1.5% of their mean and the barriers by 5% of theirs. In narrower gaps those were 1.3%, 7% and 27%, the last mostly in a few cases. Cross-sections typically moved under twofold, but at worst by over 10⁵ (in Ge). By the later, fuller set of those repeats, about one in nine distances between the minima, and one in seven Huang–Rhys factors, moved by 10% or more. Searching 26 crossings in all coordinates changed their barriers by about 20% of their mean, and lowered 5 by over 0.1 eV. In a small cell, VASP's HSE06 repeated 172 sums of the two relaxation energies to 0.3% of their mean in the wider gaps, and to 0.5% in the narrower. In one more it ended in another electronic state, and was 55% higher. A barrier that rests on an extended curve is rough. Searching 61 defects again, with three times the random moves, found a lower state at 7 of their 183 stable charges (4%).", "definitions": "Q is the mass-weighted distance along the straight line from the higher charge's minimum (x = 0) to the lower's (x = 1). A charge's relaxation energy is its energy at the other's structure above its own minimum. Its phonon energy is from the cell's curvature along Q about that minimum, and its Huang–Rhys factor counts the phonons in its relaxation. A barrier on the curves is the least classical energy at which the two states meet, with the carrier at its band's edge. Tunnelling or a crossing off the line can make a real activation energy far lower, and a repulsive centre's field adds to it. Marcus's is (released − λ)²/4λ, for the mean relaxation energy λ, where the two are within twofold. A capture is inverted if it releases more than the final charge's relaxation energy. Light's energies are vertical ones, between the level and that band's edge. They're given where they lie in the gap and both charges keep the carrier on the defect, and don't show that it glows. A width is at half height, for a Gaussian. It takes one vibration along the line for all those in the cell, and so is narrower than they would give wherever soft and stiff ones both take part. A cross-section is for direct capture by many phonons alone, into one final structure, and is the coefficient over √(3kT/m), with the density-of-states mass. It leaves out capture through excited or hydrogen-like states, other vibrations, Auger capture and light, so a real one can be far larger. The carrier is taken to be in its band, though many oxides trap holes by themselves. A host's atom between the sites, with an empty site beside it, has sometimes just swung aside by about 1 Å, with its bonds whole. A small v is a vacancy.", "notes_with_values_in_HSE06_unless_they_name_another_method": ["Some of these results are doubtful; see the notes after them."], "band_gap_eV": {"HSE06": 3.14, "DD-r²SCAN": 3.5, "HISS": 3.68, "r²SCAN": 2.61}, "level_above_valence_band_eV": {"HSE06": 1.49, "DD-r²SCAN": 1.65, "HISS": 1.8, "r²SCAN": 1.12}, "distance_between_the_minima_u½Å": {"HSE06": 1.05, "DD-r²SCAN": 1.06, "HISS": 1.16, "r²SCAN": 0.99}, "longest_move_of_an_atom_Å": {"HSE06": 0.15, "DD-r²SCAN": 0.16, "HISS": 0.18, "r²SCAN": 0.14}, "part_of_each_relaxation_energy_from_ions_beyond_the_cell_eV": 0.09, "states": [{"charge": 0, "net_spin_μB": 1, "structure_in_HSE06": "One N lies between the sites, with 2 C at 1.36 to 1.41 Å and 1 Si at 2.11 Å. One C lies 0.37 Å from a 4-fold site of Si, with 1 N at 1.41 Å and 3 C at 1.64 to 1.65 Å. Those two atoms are 1.41 Å apart.", "relaxation_energy_eV": {"HSE06": 0.53, "DD-r²SCAN": 0.54, "HISS": 0.61, "r²SCAN": 0.49}, "phonon_energy_meV": {"HSE06": 56, "DD-r²SCAN": 57, "HISS": 55, "r²SCAN": 56}, "Huang_Rhys_factor": {"HSE06": 8.6, "DD-r²SCAN": 8.8, "HISS": 10.0, "r²SCAN": 7.8}}, {"charge": -1, "net_spin_μB": 0, "structure_in_HSE06": "One N lies between the sites, with 2 C at 1.39 to 1.42 Å and 1 Si at 1.89 Å. One C lies 0.36 Å from a 4-fold site of Si, with 1 N at 1.39 Å and 3 C at 1.64 to 1.66 Å. Those two atoms are 1.39 Å apart.", "relaxation_energy_eV": {"HSE06": 0.55, "DD-r²SCAN": 0.56, "HISS": 0.63, "r²SCAN": 0.5}, "phonon_energy_meV": {"HSE06": 64, "DD-r²SCAN": 65, "HISS": 64, "r²SCAN": 64}, "Huang_Rhys_factor": {"HSE06": 7.8, "DD-r²SCAN": 8.0, "HISS": 9.1, "r²SCAN": 7.2}}], "electron_capture": {"reaction": "C_Si–N_i(0) + e⁻ → C_Si–N_i(-1)", "centre": "neutral", "energy_released_eV": {"HSE06": 1.65, "DD-r²SCAN": 1.85, "HISS": 1.88, "r²SCAN": 1.49}, "barrier_on_the_curves_eV": {"HSE06": 0.71, "DD-r²SCAN": 0.99, "HISS": 0.86, "r²SCAN": 0.6}, "Marcus's_barrier_eV": {"HSE06": 0.57, "DD-r²SCAN": 0.77, "HISS": 0.65, "r²SCAN": 0.5}, "emitted_light_eV": {"HSE06": 1.1, "DD-r²SCAN": 1.29, "HISS": 1.26, "r²SCAN": 0.99}, "its_width_at_0_K_eV": {"HSE06": 0.44, "DD-r²SCAN": 0.45, "HISS": 0.46, "r²SCAN": 0.43}, "absorbed_light_that_frees_the_carrier_eV": {"HSE06": 2.18, "DD-r²SCAN": 2.4, "HISS": 2.49, "r²SCAN": 1.98}, "doubts_on_the_cross_section": "In HSE06 the capture releases over three times its relaxation energy, where one vibration gives far too little, and other routes usually take over.", "direct_multiphonon_cross_section_at_300_K_cm²": {"HSE06": 2.8e-19, "DD-r²SCAN": 1.7e-20, "HISS": 4.7e-20, "r²SCAN": 1.1e-18}, "its_range_among_the_hybrids_in_decades": 1.2, "in_HSE06": {"coupling_eV_per_u½Å": 0.047, "coupling_taken_at": "C_Si–N_i(-1)", "Sommerfeld_factor_at_300_K": 1.0, "coefficient_at_300_K_cm³_per_s": 5.6e-12, "cross_section_cm²": {"150 K": 2e-19, "450 K": 6.2e-19}, "its_activation_energy_near_300_K_eV": 0.04}}, "hole_capture": {"reaction": "C_Si–N_i(-1) + h⁺ → C_Si–N_i(0)", "centre": "attractive", "energy_released_eV": {"HSE06": 1.49, "DD-r²SCAN": 1.65, "HISS": 1.8, "r²SCAN": 1.12}, "barrier_rests_on_an_extended_curve_in": "HSE06, DD-r²SCAN and r²SCAN", "barrier_on_the_curves_eV": {"HSE06": 0.56, "DD-r²SCAN": 0.75, "HISS": 0.79, "r²SCAN": 0.25}, "Marcus's_barrier_eV": {"HSE06": 0.42, "DD-r²SCAN": 0.54, "HISS": 0.56, "r²SCAN": 0.19}, "emitted_light_eV": {"HSE06": 0.96, "DD-r²SCAN": 1.1, "HISS": 1.19, "r²SCAN": 0.63}, "its_width_at_0_K_eV": {"HSE06": 0.45, "DD-r²SCAN": 0.45, "HISS": 0.47, "r²SCAN": 0.43}, "absorbed_light_that_frees_the_carrier_eV": {"HSE06": 2.04, "DD-r²SCAN": 2.21, "HISS": 2.42, "r²SCAN": 1.62}, "doubts_on_the_cross_section": "An attractive centre often captures much faster through its hydrogen-like states.", "direct_multiphonon_cross_section_at_300_K_cm²": {"HSE06": 1.8e-17, "DD-r²SCAN": 2.9e-18, "HISS": 1.8e-18, "r²SCAN": 6.2e-16}, "its_range_among_the_hybrids_in_decades": 1.0, "in_HSE06": {"coupling_eV_per_u½Å": 0.021, "coupling_taken_at": "C_Si–N_i(0)", "Sommerfeld_factor_at_300_K": 13.0, "coefficient_at_300_K_cm³_per_s": 1.7e-10, "cross_section_cm²": {"150 K": 2.5e-17, "450 K": 2.3e-17}, "its_activation_energy_near_300_K_eV": 0.0}}, "agreement_between_methods": {"the_level_lies": {"in the gap's lower half": "HSE06, DD-r²SCAN, HISS and r²SCAN"}, "the_lower_barrier_on_the_curves_is": {"the hole's": "HSE06, DD-r²SCAN, HISS and r²SCAN"}, "the_electron's_capture_is": {"inverted": "HSE06, DD-r²SCAN, HISS and r²SCAN"}, "the_hole's_capture_is": {"inverted": "HSE06, DD-r²SCAN, HISS and r²SCAN"}, "range_of_λ_among_the_hybrids_as_percent_of_its_mean": 14}, "atoms_in_HSE06": {"orbital_that_takes_the_carrier": "By Löwdin's projections at x = 0.5 and one k-point, which can make like atoms differ, it has 49% on N1 (mostly p) and 13% on C2 (mostly p), and 3% on the half of the atoms that is furthest from the defect.", "bonds_and_near_distances_that_change_most_Å_from_0_to_-1": ["Si1–N1 2.115 → 1.886", "C6–Si1 2.047 → 2.198", "C2–N1 1.360 → 1.424", "Si2–C2 1.918 → 1.859", "Si3–C2 1.918 → 1.859", "Si4–C2 1.857 → 1.835"], "columns": "atom | place at x = 0, in Å from the defect's middle | move to x = 1, in Å | moments at x = 0 and 1, in μB | Bader charges likewise", "nearest_atoms": ["N1 | 0.00 0.70 0.01 | -0.03 0.00 0.08 | 0.44 0.00 | -1.26 -1.48", "C1 | 0.00 -0.70 -0.01 | 0.00 0.02 0.01 | 0.02 0.00 | 0.41 0.46", "C2 | 0.00 1.65 -0.97 | 0.00 0.04 0.03 | 0.14 0.00 | -1.42 -1.78", "C3 | 1.37 -1.26 -0.73 | 0.00 -0.01 0.00 | 0.04 0.00 | -2.09 -2.15", "C4 | -1.37 -1.27 -0.73 | 0.00 -0.02 0.00 | 0.04 0.00 | -2.09 -2.15", "C5 | 0.00 -0.69 1.64 | 0.00 -0.04 0.00 | 0.01 0.00 | -2.09 -2.11", "Si1 | 0.00 1.25 2.05 | -0.01 -0.03 -0.15 | 0.01 0.00 | 2.81 2.81", "Si2 | -1.59 2.41 -0.23 | 0.02 -0.02 -0.03 | 0.05 0.00 | 2.85 2.87", "Si3 | 1.60 2.41 -0.23 | -0.01 -0.01 -0.03 | 0.05 0.00 | 2.85 2.87", "Si4 | 0.00 1.42 -2.81 | 0.00 0.01 0.06 | 0.02 0.00 | 2.88 2.88", "C6 | 0.00 1.35 4.09 | 0.00 0.00 0.00 | 0.00 0.00 | -2.79 -2.75"]}, "curves_in_HSE06": {"columns": "x | Q in u½Å | the cell's energy in eV above its own minimum, of C_Si–N_i(0) | of C_Si–N_i(-1). Brackets mark a point that the curve leaves out, as one charge's electrons are changing their state there or before it, and a dash one that wasn't obtained.", "points": ["-2.38 | -2.51 | 2.633 | 4.585", "-1.80 | -1.89 | 1.423 | 3.126", "-1.20 | -1.26 | 0.611 | 1.971", "-0.58 | -0.61 | 0.138 | 1.060", "0.00 | 0.00 | 0.000 | 0.457", "0.25 | 0.26 | 0.026 | 0.267", "0.50 | 0.53 | 0.106 | 0.124", "0.75 | 0.79 | 0.243 | 0.032", "1.00 | 1.05 | 0.443 | 0.000", "1.53 | 1.60 | 1.105 | 0.171", "1.96 | 2.06 | (1.784) | 0.646", "2.36 | 2.47 | – | 1.451", "2.72 | 2.86 | – | 2.660"]}, "repeats": {"HSE06_in_96_sites_at_one_k_point": {"level_above_valence_band_eV": 1.45, "distance_u½Å": 1.0, "relaxation_energies_eV": [0.51, 0.53], "barriers_eV": {"electron": 0.82, "hole": 0.53}, "sum_of_that_cell's_own_two_relaxation_energies_at_those_structures_eV": {"HSE06 in our DFT code": 0.829, "HSE06 in VASP 6.6.1, at 600 eV": 0.826, "the RPA on HSE06's orbitals, in our DFT code, for which one k-point is rough, above all in a narrow gap": 0.86}}, "HSE06_in_320_sites_at_one_k_point": {"level_above_valence_band_eV": 1.47, "distance_u½Å": 1.06, "relaxation_energies_eV": [0.53, 0.54], "barriers_eV": {"electron": 0.8, "hole": 0.54}, "cross_sections_at_300_K_cm²": {"electron": 1.3e-19, "hole": 6.3e-19}}}, "host_crystal": {"primitive_cell_Å": ["3.0779 0.0000 0.0000", "-1.5390 2.6655 0.0000", "0.0000 0.0000 10.0772"], "supercell_matrix": [[0, 4, 0], [2, -1, -1], [-5, -2, 0]], "nearest_image_Å": 12.3, "means_over_directions_in_r²SCAN": {"optical_permittivity": 6.64, "static_permittivity": 10.0, "mean_longitudinal_optical_phonon_meV": 121}, "masses_of_one_band_and_valley_in_HSE06": {"electron": {"density_of_states": 0.35, "harmonic_mean": 0.34}, "hole": {"density_of_states": 1.6, "harmonic_mean": 0.68}}}, "notes_on_the_results": {"notes_with_values_in_HSE06_unless_they_name_another_method": ["This C_Si–N_i(0) lies 0.61 eV above the lowest that was found at that charge, which lies on the quasi-cubic site of Si. The level between the two charges' lowest states, which needs a change of site, is at 2.10 eV from the valence band's edge.", "The search for starts, in HSE06 or r²SCAN, met a state well under its own lowest C_Si–N_i(0), at this charge or another, in which the host had rearranged further or another defect had formed. That state wasn't taken as a start.", "The search for starts, in HSE06 or r²SCAN, met a state well under its own lowest C_Si–N_i(-1), at this charge or another, in which the host had rearranged further or another defect had formed. That state wasn't taken as a start."]}, "run_times": ["HSE06 relaxation and search for lower electronic states in our DFT code, 4 runs (161 atoms): 24 to 35 s each on one H100.", "HSE06 in our DFT code: both charges' relaxations, the points of both curves, and the searches for lower electronic states, 3 runs (97 to 321 atoms): 80 to 255 s each on one H100.", "HSE06 relaxation of the perfect supercell, and band edges in the primitive cell, in our DFT code (160 atoms): 14 s on one H200.", "HSE06 electron–phonon couplings with the band edges in our DFT code, 2 runs (161 to 321 atoms): 131 to 290 s each on one H100.", "DD-r²SCAN in our DFT code: both charges' relaxations, the points of both curves, and the searches for lower electronic states (161 atoms): 254 s on one H100.", "DD-r²SCAN relaxation of the perfect supercell, and band edges in the primitive cell, in our DFT code (160 atoms): 15 s on one H200.", "HISS in our DFT code: both charges' relaxations, the points of both curves, and the searches for lower electronic states (161 atoms): 230 s on one H100.", "HISS relaxation of the perfect supercell, and band edges in the primitive cell, in our DFT code (160 atoms): 38 s on one H200.", "r²SCAN in our DFT code: both charges' relaxations, the points of both curves, and the searches for lower electronic states (161 atoms): 1,246 s on 32 vCPUs (AMD EPYC 9755).", "r²SCAN relaxation of the perfect supercell, and band edges in the primitive cell, in our DFT code (160 atoms): 17 s on 32 vCPUs (AMD EPYC).", "HSE06 relaxation of the perfect supercell, and band edges in the primitive cell, in our DFT code, 2 runs (96 to 320 atoms): 11 to 15 s each on one H100.", "two points in the RPA on HSE06's orbitals in our DFT code, in the small cell, 2 runs (97 atoms): 142 to 245 s each on one H100."]}